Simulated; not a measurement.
{"title": "Selective deposition: a molecule's loss from a full layer of SiMe₃(NHSiMe₃) [hexamethyldisilazane] on bare Mo(110), by H₂ [hydrogen]", "notation": "A star marks what is bound to the surface. Where an atom or a bond is called the face's, it may be the layer's.", "scope": "Only a few sorts of loss were searched, and “the by-product” is whatever leaves the layer. The co-reactant has to react within the layer. Any that splits elsewhere on the metal and diffuses in is left out. No other isomer of what leaves was searched.", "series": [{"series": "Selective deposition: a molecule's loss from a layer of SiMe₃(NHSiMe₃) [hexamethyldisilazane] on each surface, by H₂ [hydrogen]", "what_changes": "the surface"}, {"series": "Selective deposition: a molecule's loss from a layer of each inhibitor on bare Mo(110), by H₂ [hydrogen]", "what_changes": "the inhibitor"}, {"series": "Selective deposition: a molecule's loss from a layer of SiMe₃(NHSiMe₃) [hexamethyldisilazane] on bare Mo(110), by each co-reactant", "what_changes": "the co-reactant"}], "method": {"slab": "The slab was cut from the bulk crystal, with 4 atomic layers. The lowest 2 are held at the bulk's places. Its pattern was then repeated in a wider cell. It carries a layer of SiC₃H₁₀N and SiC₃H₉ from SiMe₃(NHSiMe₃), held by N–Mo bonds (SiMe₃(NHSiMe₃) → SiC₃H₁₀N* + SiC₃H₉*), with 2 in the cell, or 1.3 per nm². Learned potentials proposed that packing, and it's full by our own criterion. For each sort of loss up to three molecules were tried, from the half that the potential finds better held (or the nearest pairs, for a disulfide), and the easiest is given. A weaker one may go sooner, and the last ones later. For this record DFT relaxed all but the 44 held atoms of the slab's 144 (Mo₈₈Si₄C₁₂H₃₈N₂), in a periodic cell of 12.96 by 13.34 Å at 117° (1.54 nm²) that is 27.5 Å high.", "dft": "Plane-wave PAW DFT, with a cutoff of 510 eV (around which the plane waves fade out), a 2×2 mesh of k-points shifted from Γ by 0.5 and 0.5 of a step, Gaussian smearing of 0.2 eV and a dipole correction. Each gas is one molecule in a box, at the same cutoff. Structures were converged on r²SCAN+rVV10's own forces, to 0.03 eV/Å unless a doubt says otherwise, by our optimiser, in which a learned potential only chooses the next point. Each energy is then a single point with a search for lower electronic states, magnetic ones included. The values in optB88-vdW, rev-vdW-DF2 and RPBE are such single points on r²SCAN+rVV10's structures, and not those methods' own minima or saddles. RPBE has no dispersion term, so can put a state that dispersion binds, as it does a large adsorbed molecule, far too high.", "search_for_poses": "The bound state is the lowest unreacted one that the searches for reactions met, so only places near the reacting sites were tried.", "search_for_reactions": "The sorts of reaction were chosen by rule, from the molecule's groups and the face's sites. Each was searched with the potential PET-MAD (PET-MAD-S 1.6, learned from r²SCAN without spin), with D3(BJ) added, from many docked starts at a few sites of each kind, by climbing from half-made bonds and by driving them. DFT followed the likeliest paths of the likeliest sorts, going by their tops and by how firmly their products are held. A product is its own path's, and a lower one may lie at another site. A saddle has a negative curvature in DFT, and was followed down on both sides. No barrier was searched for between the gas, the bound state and a path's own start. A lower path, or another reaction altogether, may exist.", "warnings": "The optimiser's points go through the program's interface for dynamics, which can warn of a trajectory's energy whenever the search jumps to an unrelated structure. A real change of electronic state at a given structure shows against its single point, and is then listed as a doubt.", "states": "All of these are r²SCAN+rVV10's, unless a key names another method. An atom's number is its place in the cell, and a bonded neighbour is any atom within about 1.3 times the sum of the covalent radii, which at a saddle can be a mere contact. Energies count from the surface before the step, with any arriving gas far away. An imaginary wavenumber is from DFT's curvature along a direction that the optimiser's model gave, so its size is a lower limit. Where a molecule has no bound empty level, its LUMO is a state of its box. The dipole is the whole cell's, and is positive where its positive end is on top. Lists of vibrations hold the other atoms still, and so can give a smaller imaginary one. Positions are those of the molecule and the atoms that hold it, with the vacuum along +z."}, "known_errors": ["This method's transition states missed our check against measurements: r²SCAN+rVV10 put 18 of 19, mostly of small molecules on silicon and metals, lower against the gas than experiments do, and was off by 0.38 eV on average (76% of their mean size, or 3.7 decades in a rate at 250 °C), and rev-vdW-DF2 by 0.30 eV (59%). A second check judged r²SCAN+rVV10's mean errors by pass marks that we fixed beforehand. Its measurements are mostly of small molecules, and its desorptions mostly of weakly bound ones, near 200 K. The 55 free-energy barriers to desorption from metals were 22% off, mostly too high, which passes, but is no better than guessing one value for all (rev-vdW-DF2 was 30% off, mostly too low, and misses). Without Au and Ag r²SCAN+rVV10's error is 32%, which would miss. The 31 on bare oxides and graphite were 18% off, which passes (rev-vdW-DF2 was 29% off, and misses). The 20 prefactors of desorption were 1.5 decades off, mostly too high, which only just passes, but is no better than guessing one value for all. The 16 free-energy barriers to a first reaction on metals were 26% off, mostly too low, which misses (rev-vdW-DF2 was 26% off, mostly too low, and misses). The 14 free-energy barriers to a layer's decomposition on metals were 51% off, mostly too high, which misses, and is no better than guessing one value for all (rev-vdW-DF2 was 50% off, and misses). The worst was four times too high, in a perfect layer that left its fragments no free site, and 3 more layers gave no value. The 10 chances that a precursor reacts at a collision were 4.2 decades off, too high in 8, which misses, and is no better than guessing one value for all (rev-vdW-DF2 was 4.0 decades off, too high in 8, and misses). About half of those references are our estimates from the dose that saturates a face, whereas the calculation is for its best site. The 12 chances that H₂ or CH₄ reacts at a collision with a metal were 1.6 decades off, too high in 12, which passes (rev-vdW-DF2 was 1.0 decades off, too high in 10, and passes). The 43 full layers' densities were 27% off, which misses. On metals the outcome was right for 42 of 43 molecules that react on heating, and 18 of 27 that leave whole, which misses. Another 5 of its slowest cases hadn't ended. No rate was checked for a precursor of Mo, Ru or Hf, on a native oxide, or for any precursor on a layer.", "Outside the rates, energies are electronic ones, extrapolated to no smearing, with no zero-point, thermal or entropy terms and no spin–orbit coupling. They hold for this slab and coverage, and the slab's size wasn't varied for this case.", "The layer is one small, perfect patch, and its neighbours' rearranging adds noise to every energy. A molecule beside a gap, a step or an earlier loss may go much sooner. One that has made further bonds to the face or to its neighbours, which this layer leaves out, may go much later.", "These are calculated steps on ideal slabs, and no forecast of whether or where a film grows, even where the methods agree. A rule that we built on such steps called 22 of 50 published cases of selective deposition rightly (44%), where always saying “no selectivity” gets 25."], "reactions": [{"sort": "the group's replacement by the co-reactant", "equation": "C₃H₁₀NSi* + H₂ → C₃H₁₁NSi + H*", "reacting_bonds": {"where_the_path's_search_began": "at a Mo atom bonded to ten Mo and one N, for the first molecule that was tried", "bonds_to_form": ["H146–N93"], "bonds_to_break": ["H145–H146"], "pairs_that_the_search_drew_together": ["H145–Mo68"], "bonds_free_to_break_or_stay": ["N93–Mo68", "N93–Mo69"]}, "outcome": "One saddle was found on the path.", "doubts": ["Some of these results are doubtful; see the notes after them."], "values": [{"quantity": "energy of the highest saddle, from the reactants apart", "eV": {"r²SCAN+rVV10": 0.19, "optB88-vdW": 0.41, "rev-vdW-DF2": 0.3, "RPBE": 0.5}, "agreement": "The slab's 3 methods with dispersion agree on the sign, and span 0.22 eV, or 116% of r²SCAN+rVV10's value. RPBE, without dispersion, has the same sign as r²SCAN+rVV10."}, {"quantity": "largest rise to a saddle on the path itself", "definition": "The energy of the saddle less that of the path's start.", "eV": {"r²SCAN+rVV10": 1.9, "optB88-vdW": 1.83, "rev-vdW-DF2": 1.8, "RPBE": 1.68}, "agreement": "The slab's 3 methods with dispersion span 0.10 eV, or 5% of r²SCAN+rVV10's value."}, {"quantity": "reaction energy with all the products on the surface, from the reactants apart", "eV": {"r²SCAN+rVV10": -0.5, "optB88-vdW": -0.31, "rev-vdW-DF2": -0.35, "RPBE": -0.27}, "agreement": "The slab's 3 methods with dispersion agree on the sign, and span 0.19 eV, or 38% of r²SCAN+rVV10's value. RPBE, without dispersion, has the same sign as r²SCAN+rVV10."}, {"quantity": "reaction energy with the by-product in the gas, from the reactants apart", "eV": {"r²SCAN+rVV10": 0.77, "optB88-vdW": 1.01, "rev-vdW-DF2": 0.81, "RPBE": -0.45}, "agreement": "The slab's 3 methods with dispersion agree on the sign, and span 0.24 eV, or 31% of r²SCAN+rVV10's value. RPBE, without dispersion, has the opposite sign to r²SCAN+rVV10."}, {"quantity": "desorption energy of the by-product, which includes the surface's relaxation afterwards, with no barrier searched for", "eV": {"r²SCAN+rVV10": 1.27, "optB88-vdW": 1.32, "rev-vdW-DF2": 1.16, "RPBE": -0.18}, "agreement": "The slab's 3 methods with dispersion agree on the sign, and span 0.16 eV, or 13% of r²SCAN+rVV10's value. RPBE, without dispersion, has the opposite sign to r²SCAN+rVV10."}], "states": [{"state": "the path's start", "is": "a minimum", "energy_eV": -1.71, "lengths_Å": {"H146–N93": 3.32, "H145–H146": 3.09, "H145–Mo68": 1.93, "N93–Mo68": 2.22, "N93–Mo69": 2.16}, "bonded_neighbours_Å": {"Mo68": "H145 1.93, N93 2.22, 10 Mo at 2.69 to 3.16", "Mo69": "N93 2.16, 10 Mo at 2.68 to 3.17", "N93": "H103 1.03, Si90 1.77, Mo69 2.16, Mo68 2.22", "H145": "Mo68 1.93, Mo86 2.02, Mo88 2.03", "H146": "Mo87 1.90, Mo86 2.04, Mo82 2.04"}, "bader_charges_e": {"Mo68": 0.4, "Mo69": 0.27, "N93": -1.68, "H145": -0.48, "H146": -0.49, "sum over the atoms from the gas": -0.98}, "work_function_eV": 3.42, "dipole_e_Å": 1.22, "other_bonds_since_the_reactants": "Mo82–H146, Mo86–H145, Mo86–H146, Mo87–H146 and Mo88–H145 formed"}, {"state": "the saddle", "is": "a saddle", "energy_eV": 0.19, "lengths_Å": {"H146–N93": 1.36, "H145–H146": 2.12, "H145–Mo68": 1.91, "N93–Mo68": 2.56, "N93–Mo69": 2.22}, "angles_deg": {"H145–H146–N93": 129, "Mo68–N93–H146": 50, "Mo69–N93–H146": 101}, "imaginary_wavenumber_per_cm": 1367, "bonded_neighbours_Å": {"Mo68": "H145 1.91, H146 1.99, N93 2.56, 10 Mo at 2.65 to 3.19", "Mo69": "N93 2.22, 10 Mo at 2.65 to 3.20", "N93": "H103 1.03, Si90 1.79, Mo69 2.22, Mo68 2.56", "H145": "Mo68 1.91, Mo88 1.98, Mo86 2.05", "H146": "Mo68 1.99"}, "bader_charges_e": {"Mo68": 0.24, "Mo69": 0.21, "N93": -1.57, "H145": -0.47, "H146": 0.02}, "work_function_eV": 3.33, "dipole_e_Å": 1.3, "other_bonds_since_the_reactants": "Mo86–H145 and Mo88–H145 formed"}, {"state": "the path's end", "is": "a minimum", "energy_eV": -0.5, "lengths_Å": {"H146–N93": 1.03, "H145–H146": 2.9, "H145–Mo68": 1.91, "N93–Mo68": 3.36, "N93–Mo69": 2.33}, "bonded_neighbours_Å": {"Mo68": "H145 1.91, 10 Mo at 2.63 to 3.17", "Mo69": "N93 2.33, 10 Mo at 2.69 to 3.19", "N93": "H103 1.02, H146 1.03, Si90 1.79, Mo69 2.33", "H145": "Mo68 1.91, Mo86 2.03, Mo88 2.07", "H146": "N93 1.03"}, "bader_charges_e": {"Mo68": 0.1, "Mo69": 0.18, "N93": -1.54, "H145": -0.51, "H146": 0.38}, "work_function_eV": 3.22, "dipole_e_Å": 1.39, "other_bonds_since_the_reactants": "Mo86–H145 and Mo88–H145 formed"}, {"state": "the surface after the step", "is": "a minimum", "lengths_Å": {"H145–Mo68": 1.92}, "bonded_neighbours_Å": {"Mo68": "H145 1.92, 10 Mo at 2.66 to 3.14", "Mo69": "10 Mo at 2.64 to 3.15", "H145": "Mo68 1.92, Mo86 2.02, Mo88 2.04"}, "bader_charges_e": {"Mo68": 0.1, "Mo69": -0.08, "H145": -0.5}, "work_function_eV": 3.59, "dipole_e_Å": 1.08, "other_bonds_since_the_reactants": "Mo86–H145 and Mo88–H145 formed"}, {"state": "the leaving gas", "is": "a molecule of SiC₃H₁₁N", "lengths_Å": {"H146–N93": 1.01}, "bonded_neighbours_Å": {"N93": "H146 1.01, H103 1.01, Si90 1.73", "H146": "N93 1.01"}, "bader_charges_e": {"N93": -1.55, "H146": 0.37}, "homo_lumo_gap_eV": {"r²SCAN+rVV10": 5.63}}], "vibrations_at_its_top": {"method": "r²SCAN+rVV10, harmonic, with imaginary wavenumbers written as negative", "moving_atoms": "C3H13MoNSi", "zero_point_energy_less_the_reactants_eV": 0.04, "wavenumbers_per_cm": [3322, 3094, 3088, 3086, 3085, 3069, 3045, 3007, 2991, 2972, 2568, 1450, 1449, 1433, 1426, 1420, 1411, 1362, 1271, 1263, 1257, 1205, 1153, 1074, 1002, 941, 918, 849, 839, 837, 761, 747, 723, 686, 682, 679, 662, 615, 575, 380, 290, 252, 216, 203, 195, 179, 178, 161, 154, 152, 145, 122, 107, 53, 42, 33, -1369]}, "positions_Å": {"the saddle": "Mo68 4.25 11.31 12.65; Mo69 3.74 8.60 12.67; Mo86 6.88 11.89 12.64; Mo88 4.60 14.02 12.59; C89 2.68 11.56 16.03; Si90 3.59 9.94 16.06; C91 2.40 8.55 16.44; C92 4.93 10.03 17.36; N93 4.45 9.59 14.53; H94 3.35 12.40 15.81; H95 2.24 11.73 17.02; H96 1.87 11.60 15.29; H97 1.59 8.52 15.71; H98 2.90 7.57 16.41; H99 1.96 8.68 17.44; H100 5.51 9.10 17.41; H101 4.52 10.21 18.35; H102 5.63 10.84 17.13; H103 5.19 8.94 14.82; H145 5.25 12.53 13.72; H146 5.38 10.44 14.04", "the surface after the step": "Mo68 4.18 11.31 12.61; Mo69 3.80 8.62 12.59; Mo86 6.87 11.89 12.62; Mo88 4.59 14.02 12.61; H145 5.27 12.44 13.72"}, "notes_on_the_results": {"doubts": ["At the path's start H145–H146 parted already. No saddle was located for that, and one may lie higher.", "One of the potential's lowest adsorbed complexes reacted as DFT relaxed it, by this step or another, so there may be a way with no barrier."]}}], "rates": {"about": "Rates are by transition-state theory, from each named method's energies on r²SCAN+rVV10's structures, with a value for each temperature. The spread is the range of the methods' logarithms. rev-vdW-DF2 and optB88-vdW are close kin, so their agreement shows little. Gases are ideal, with their translation, rigid rotation, symmetry number and spin. Calculated vibrations are r²SCAN+rVV10's harmonic ones, of the whole molecule and of the surface's light atoms that it engages. A small imaginary one counts as real, and any under 50 cm⁻¹ is raised to that. Every site is taken to cover 0.2 nm², to match the calculated one, to ignore its neighbours and to trap each molecule that strikes it while it's empty. Desorption follows from that by detailed balance. “At once” marks a constant over kT/h, about 10¹³ s⁻¹, where this theory fails and no spread is given. A reaction's rate is how fast an unreacted site is converted for good, if that were its only reaction. A layer's group that leaves as a molecule counts as lost only once it's in the gas. The rate includes the wait for a molecule, so it can't exceed the collisions, and methods that all reach that limit may still differ on the barrier. Tunnelling, other conformers and a weakly bound molecule's free gliding are left out, so the spread isn't the whole error. These are single steps on an ideal face, and not rates of growth.", "celsius": [150, 250, 350, 450], "gas_pressure_Pa": 10, "log10_collisions_with_a_site_per_second": [5.3, 5.2, 5.2, 5.1], "reactions": [{"equation": "C₃H₁₀NSi* + H₂ → C₃H₁₁NSi + H*", "note": "Its path passes through a minimum at -1.71 eV in r²SCAN+rVV10, and its rate includes the wait there, with another state's vibrations standing in for that minimum's.", "vibrations": "calculated", "log10_reverse_rate_constant_per_second": {"r²SCAN+rVV10": [6.9, 8.1, 8.9, 9.5], "rev-vdW-DF2": [7.3, 8.4, 9.2, 9.7], "optB88-vdW": [6.5, 7.8, 8.7, 9.3], "spread": [0.8, 0.6, 0.5, 0.4]}, "desorption_of_its_by_product": {"log10_prefactor_per_second_at_250_C": 18.0, "arrhenius_activation_energy_eV_at_250_C": {"r²SCAN+rVV10": 1.18, "rev-vdW-DF2": 1.07, "optB88-vdW": 1.23}, "log10_rate_constant_per_second": {"r²SCAN+rVV10": [3.9, 6.7, 8.5, 9.8], "rev-vdW-DF2": [5.3, 7.7, 9.4, 10.5], "optB88-vdW": [3.4, 6.2, 8.1, 9.4], "spread": [1.9, 1.5, 1.3, 1.1]}}, "log10_chance_that_a_colliding_molecule_reacts_before_it_leaves": {"r²SCAN+rVV10": [-7.5, -5.5, -4.3, -3.7], "rev-vdW-DF2": [-7.9, -5.9, -4.9, -4.4], "optB88-vdW": [-10.3, -7.8, -6.3, -5.4], "spread": [2.8, 2.3, 2.0, 1.7]}, "log10_rate_per_site_per_second": {"r²SCAN+rVV10": [-12.0, -6.2, -2.5, -0.1], "rev-vdW-DF2": [-9.8, -4.6, -1.5, 0.4], "optB88-vdW": [-11.3, -5.6, -2.0, -0.3], "spread": [2.2, 1.6, 1.0, 0.7]}}]}, "notes_on_the_results": {"doubts": ["No bound state of the whole molecule was found."]}, "run_times": ["r²SCAN+rVV10 relaxation, with the learned potential PET-MAD choosing the steps, 8 runs (130 to 146 atoms): 201 to 807 s each on 16 vCPUs (AMD EPYC).", "r²SCAN+rVV10 single point, with a search for lower electronic states, 14 runs (130 to 146 atoms): 1,269 to 2,267 s each on 16 vCPUs (AMD EPYC, Intel Xeon).", "r²SCAN+rVV10 relaxation of a molecule in the DFT code, with the learned potential PET-MAD choosing the steps, 3 runs (2 to 16 atoms): 15 to 59 s each on 8 vCPUs (AMD EPYC, Intel Xeon).", "r²SCAN+rVV10 single point of a molecule in the DFT code, with a search for lower electronic states, 3 runs (2 to 16 atoms): 15 to 75 s each on 8 vCPUs (AMD EPYC, Intel Xeon).", "search for the step's paths with the learned potential PET-MAD and D3(BJ) (146 atoms): 4,867 s on 32 vCPUs (AMD EPYC).", "r²SCAN+rVV10 search for saddles and their ends in the DFT code, with the learned potential PET-MAD choosing the steps (146 atoms): 5,778 s on 16 vCPUs (AMD EPYC).", "r²SCAN+rVV10 search for saddles and their ends in the DFT code, with the learned potential PET-MAD choosing the steps, 6 runs (146 atoms): 189 to 1,514 s each on one H200.", "anneals by molecular dynamics, and relaxations with a learned potential, and not DFT, 2 runs (130 atoms): 62 to 67 s each on one shared H100.", "rev-vdW-DF2 single point of a molecule in the DFT code, with a search for lower electronic states, 3 runs (2 to 16 atoms): 9 to 87 s each on 8 vCPUs (AMD EPYC, Intel Xeon).", "optB88-vdW single point of a molecule in the DFT code, with a search for lower electronic states, 3 runs (2 to 16 atoms): 10 to 85 s each on 8 vCPUs (AMD EPYC, Intel Xeon).", "RPBE single point of a molecule in the DFT code, with a search for lower electronic states, 3 runs (2 to 16 atoms): 5 to 24 s each on 8 vCPUs (AMD EPYC, Intel Xeon).", "rev-vdW-DF2 single point, with a search for lower electronic states (144 atoms): 749 s on 16 vCPUs (AMD EPYC).", "optB88-vdW single point, with a search for lower electronic states (144 atoms): 649 s on 16 vCPUs (Intel Xeon).", "RPBE single point, with a search for lower electronic states (144 atoms): 588 s on 16 vCPUs (Intel Xeon).", "rev-vdW-DF2 single points on 4 structures in the DFT code, with a search for lower electronic states, 2 runs (146 atoms): 2,822 to 3,015 s each on 16 vCPUs (AMD EPYC).", "optB88-vdW single points on 4 structures in the DFT code, with a search for lower electronic states, 2 runs (146 atoms): 2,451 to 2,683 s each on 16 vCPUs (AMD EPYC).", "RPBE single points on 4 structures in the DFT code, with a search for lower electronic states, 2 runs (146 atoms): 2,600 to 3,091 s each on 16 vCPUs (AMD EPYC).", "r²SCAN+rVV10 force constants by finite differences in the DFT code, 11 runs (130 to 146 atoms): 370 to 3,866 s each on 16 vCPUs (AMD EPYC, Intel Xeon).", "r²SCAN+rVV10 force constants by finite differences in the DFT code, 2 runs (2 to 16 atoms): 29 to 905 s each on 8 vCPUs (AMD EPYC, Intel Xeon)."]}